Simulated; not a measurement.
{"formula": "Ba2Rh3Sn5", "space_group": "Ibam", "property": "Mössbauer parameters", "of": {"nucleus": "119Sn"}, "method": {"name": "r²SCAN", "program": "dft", "known_error": "In our tests its isomer shifts missed 27 measured ones by 0.12 mm/s on average, and its splittings were typically a quarter off, and too large for tin(II)."}, "notes": ["The parameters are for atoms at rest. Velocities are for the γ ray of 23.87 keV. The splitting has the sign of eQVzz, for the excited level's tabulated quadrupole moment Q of −132 mb (Stone, IAEA, INDC(NDS)-0833, 2021). A site's number counts its element's sites in the structure's order.", "The isomer shift is against CaSnO₃ or SnO₂, from the density at the nucleus by a straight line that is fitted to the measured shifts of 27 sites. How well it ranks similar crystals hasn't been tested.", "Spin–orbit coupling is left out, which can move the gradients at and beside Sn. In our tests it moved some heavy elements' by next to nothing, and Bi's in Bi₂Se₃ by over half."], "structure": {"cell": {"a": 11.164, "b": 13.454, "c": 6.505}, "sites": [["Ba", "8j", 0.2337, 0.3606, 0], ["Rh", "4a", 0, 0, 0.25], ["Rh", "8j", 0.106, 0.634, 0], ["Sn", "4b", 0.5, 0, 0.25], ["Sn", "8g", 0, 0.2317, 0.25], ["Sn", "8j", 0.1569, 0.0928, 0]], "relaxed_in": "r²SCAN", "starting_structure": "a calculated one from the Alexandria database"}, "values": {"sites": {"Sn1": {"isomer_shift_mm_per_s": 1.88, "quadrupole_splitting_mm_per_s": 0.66, "Vzz_1e21_V_per_m2": -7.53, "asymmetry": 0.63, "Vzz_axis": "along b"}, "Sn2": {"isomer_shift_mm_per_s": 2.01, "quadrupole_splitting_mm_per_s": 1.11, "Vzz_1e21_V_per_m2": -12.9, "asymmetry": 0.48, "Vzz_axis": "at 53° to its shortest bond (to Rh)"}, "Sn3": {"isomer_shift_mm_per_s": 2.0, "quadrupole_splitting_mm_per_s": 1.4, "Vzz_1e21_V_per_m2": -16.5, "asymmetry": 0.38, "Vzz_axis": "at 37° to its shortest bond (to Rh)"}}, "mean_isomer_shift_mm_per_s": 1.98}, "ground_state": {"method": "r²SCAN", "program": "dft", "energy_above_hull_meV_per_atom": 36, "magnetic_order": "none"}, "notes_on_the_results": {"notes": ["By Löwdin's projections, Sn1's valence shell holds 1.37 s and 2.53 p electrons, of which the p orbital along the axis of Vzz holds 0.88 electrons, and the two across it 0.83 each on average; Sn2's valence shell holds 1.37 s and 2.60 p electrons, of which the p orbital along the axis of Vzz holds 0.97 electrons, and the two across it 0.82 each on average; Sn3's valence shell holds 1.37 s and 2.62 p electrons, of which the p orbital along the axis of Vzz holds 0.97 electrons, and the two across it 0.82 each on average. These counts move charge from anions to cations, so they compare only between sites with like neighbours, and to about 0.03 electron. In our tests an imbalance of under 0.2 electron followed the gradient poorly. In a few test crystals an s electron was worth about +3.6 mm/s of shift, and a p electron −0.4."]}, "run_times": {"this_property": ["r²SCAN single point with electric field gradients, 2 runs (20 atoms): 24 s (192 k-points) and 38 s (432 k-points) on 16 vCPUs (Intel Xeon).", "r²SCAN single point (20 atoms, 192 k-points): 30 s on 16 vCPUs (Intel Xeon).", "Together these used 25 vCPU-minutes."]}}